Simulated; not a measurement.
{"formula": "Sc2Pd2Ag", "space_group": "C2/c", "property": "optical response and colour of a metal", "method": {"name": "r²SCAN", "program": "dft", "known_error": "In our tests on 21 metals, its reflectance near 633 nm missed the measured one by 4 percentage points in the median, but by 19 to 28 in copper, TiN and AuAl₂, and in an earlier test by 38 in VN."}, "notes": ["The spectrum is that of independent particles, without local fields or spin–orbit coupling. The free electrons' damping isn't calculated, but taken as 0.1 eV. The transitions between bands are smeared by 0.1 eV, and their lifetimes, which would smooth peaks and dips, are left out.", "A reflectance is a flat surface's at normal incidence, and the colour is that of its mirror reflection in daylight. They and ε are means over polarisations. The film is free-standing and has that mean ε, and the sunlight is AM1.5G. The sphere is far smaller than the wavelength, and a value for a range is a mean over photon energy. The dip is the lowest clear local minimum from 390 to 750 nm, and its place is only rough.", "r²SCAN puts the filled d bands of Ag too high, so any transitions from them begin too low, in a true metal by some tenths of an eV.", "The lowest plasmon is taken as the first energy at which ε₁ rises through zero with an ε₂ under 2, or under 5 if that zero is sharp. The strongest peak of energy loss can lie far higher. Over 8 eV ε₁ often grazes zero, so the plasmon can be many eV wide, and another zero could have counted. Its energy hasn't been tested against measurement."], "values": {"unscreened_plasma_energy_of_free_electrons_eV": 3.32, "least_unscreened_plasma_energy_over_polarisations_eV": 2.44, "polarisation_of_plasmon_and_onset": "in the direction in which the crystal conducts best", "lowest_plasmon_eV": 10.23, "interband_onset_eV": null, "reflectance_percent": {"450 nm": 40, "550 nm": 44, "633 nm": 50, "650 nm": 52}, "permittivity_at_633_nm": {"ε1": -1.7, "ε2": 14}, "dip_in_reflectance": {"wavelength_nm": 430, "reflectance_percent": 39}, "interband_ε2": {"0.5 eV": 64, "0.75 eV": 49, "1 eV": 34, "1.25 eV": 24, "1.5 eV": 19, "2 eV": 13, "3 eV": 11, "5 eV": 8.4}, "plasmonic_quality_−ε1/ε2_at_633_nm": 0.12, "colour_CIELAB": {"L*": 73, "a*": 2, "b*": 5, "C*": 6}, "sunlight_absorbed_by_an_opaque_piece_percent": 44, "daylight_through_a_10_nm_film_percent": 35, "width_of_hyperbolic_range_eV": 0.0, "absorption_of_a_small_sphere_in_water_um2_per_um3": {"400 to 700 nm": 19, "700 to 1350 nm": 6.5}, "mean_interband_ε2_from_800_to_2500_nm": 36}, "structure": {"cell": {"a": 9.784, "b": 5.214, "c": 7.629, "beta": 111.29}, "sites": [["Sc", "8f", 0.1586, 0.1578, 0.1494], ["Pd", "8f", 0.1246, 0.3588, 0.4866], ["Ag", "4e", 0, 0.7656, 0.25]], "relaxed_in": "r²SCAN", "starting_structure": "a calculated one from the Alexandria database"}, "ground_state": {"method": "r²SCAN", "program": "dft", "energy_above_hull_meV_per_atom": 90, "magnetic_order": "none"}, "notes_on_the_results": {"notes": ["The free electrons' plasma energy is 3.32 eV (4.1 at 11° from c, 3.2 along b and 2.4 at 11° from a). The plasmon is given for light polarised in the direction in which the crystal conducts best. That polarisation's ε₁ first rises through zero at 2.13 eV, but with an ε₂ of 9.7 that is too damped to count as a plasmon. The lowest zero that is sharp, or has little loss, is the plasmon at 10.23 eV.", "Up to 8 eV, the mean ε₂ of the transitions between bands has a local peak of 13 at 3.9 eV. For light polarised in the direction in which the crystal conducts best, the ε₂ of the transitions between bands is already over 1 at 0.3 eV, the lowest energy that is looked at, so no onset is given. A clear window, in which it stays under 1 just above the plasmon, is looked for only where the plasmon lies under 5 eV.", "At 633 nm, depending on the polarisation, the reflectance runs from 47 to 53%, a contrast of 6 points.", "The absorption of a small sphere of it in water has no strong, clear peak between 0.5 and 5 eV, but rises to 65 μm² per μm³ by 5 eV. The sphere's plasmon needs ε₁ near −3.5 and a small ε₂.", "From 2.05 eV to 2.72 eV, ε₁ is negative for one polarisation and positive for another, and that is the widest of several such stretches. But to count as hyperbolic it has to be larger in size than ε₂ in both, and no such range is 0.05 eV wide. Within that stretch it comes nearest at 2.15 eV, where ε is −1.4 + 14i at 27° from a and 1.1 + 11i at 48° from c."]}, "run_times": {"this_property": ["r²SCAN single point with independent-particle optics (10 atoms, 405 k-points, 172 bands, k·p interpolation between the k-points): 1.8 min on 16 vCPUs (Intel Xeon)."]}}